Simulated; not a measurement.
{"formula": "Ir2Zn11", "space_group": "I-43m", "property": "Bader charges", "method": {"name": "r²SCAN, with Bader's analysis of the density", "program": "our DFT code", "known_error": "In our tests on over 100 crystals, our DFT code's and VASP's mean charges of an element differed by 0.01 e in the median, and by about 0.3 e at most, in perchlorates, where our DFT code's match a calculation with all the electrons."}, "notes": ["Sites are numbered by element in the order of the structure's list, and are given only where an element's atoms differ by 0.05 e or more.", "A Bader charge is not an oxidation state: in a salt it's usually smaller, and in an alloy it also counts how the atoms share the space.", "Our own script averages the atoms' charges, and gives any maximum of the density on a bond between two like atoms of a non-metal or metalloid to those atoms.", "Electrons between the atoms, as in an electride, count as an atom's unless the density has a maximum there.", "The values leave out spin–orbit coupling."], "structure": {"cell": {"a": 9.019}, "sites": [["Ir", "8c", 0.1734, 0.1734, 0.1734], ["Zn", "8c", 0.3945, 0.3945, 0.3945], ["Zn", "12e", 0.3567, 0, 0], ["Zn", "24g", 0.1916, 0.1916, 0.4578]], "relaxed_in": "r²SCAN", "starting_structure": "a measured one from the Crystallography Open Database"}, "values": {"mean_charges_e": {"Ir": -1.25, "Zn": 0.23}, "charges_of_unlike_sites_e": {"Zn1": 0.33, "Zn2": 0.17, "Zn3": 0.22}, "mean_basin_volumes_Å3": {"Ir": 19.9, "Zn": 13.0}}, "ground_state": {"method": "r²SCAN", "program": "our DFT code", "energy_above_hull_meV_per_atom": 0, "magnetic_order": "none"}, "run_times": {"this_property": ["Our DFT code, r²SCAN single point with Bader charges (26 atoms, 7×7×7 k-mesh): 40 s on 16 vCPUs (AMD EPYC)."]}}